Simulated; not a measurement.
{"material": "amorphous Al₂O₃", "nominal_atomic_percent": {"Al": 40.0, "O": 60.0}, "how_its_cells_were_made": "The learned potential PET-MAD-S 1.6 cooled 6 melts of about 100 atoms (starting temperature 3200 to 3400 K) at 70 to 75 K/ps, with its pressure corrected to DFT's, to 45% of their starting temperature, and then to 300 K in a few ps. VASP, in r²SCAN+rVV10 without spin, then relaxed each glass's atoms and volume at 0 K. Springs kept the hot anions from pairing. So fast a quench leaves more disorder than a real glass has, and the composition may really crystallise or unmix.", "cell": "Number 1 of 6. One cell's values scatter about the glass's.", "atoms_in_the_cell": {"Al": 40, "O": 60}, "structure": {"method": "A learned potential's quench, last relaxed in r²SCAN+rVV10 by our DFT code.", "cubic_cell_side_angstrom": 10.194, "positions_angstrom": {"Al": [[6.81, 4.89, 7.84], [4.19, 8.72, 7.46], [4.75, 9.31, 4.33], [1.74, 10.16, 0.78], [9.89, 8.29, 3.83], [6.98, 2.32, 1.18], [2.3, 9.74, 5.25], [4.54, 6.64, 9.28], [2.29, 3.78, 9.52], [6.7, 8.26, 1.75], [1.17, 3.18, 1.76], [8.34, 2.83, 6.46], [3.21, 1.21, 8.18], [0.54, 4.23, 7.03], [9.62, 3.63, 3.8], [1.78, 6.85, 8.54], [0.82, 10.1, 7.93], [9.34, 2.57, 9.36], [3.62, 5.3, 2.0], [3.98, 1.71, 0.92], [7.25, 4.86, 0.16], [5.85, 1.82, 3.67], [2.72, 1.59, 3.4], [3.61, 4.12, 7.19], [7.88, 6.05, 5.66], [7.25, 7.96, 8.24], [5.56, 1.78, 6.24], [6.61, 5.3, 3.08], [9.74, 8.42, 6.35], [8.96, 0.77, 2.15], [10.0, 0.95, 4.77], [4.07, 8.49, 1.37], [8.15, 0.23, 7.54], [8.74, 9.65, 10.13], [9.63, 6.48, 9.4], [1.49, 7.07, 1.71], [9.09, 5.79, 2.2], [5.07, 4.78, 5.11], [5.55, 10.11, 9.76], [2.01, 4.81, 4.28]], "O": [[7.77, 6.4, 7.52], [3.31, 10.1, 3.79], [8.86, 5.49, 0.43], [5.29, 4.67, 6.97], [3.9, 8.65, 5.73], [0.62, 8.27, 7.79], [8.02, 8.81, 6.88], [9.04, 7.28, 5.08], [5.75, 3.05, 4.93], [2.69, 4.17, 1.03], [5.52, 7.68, 7.99], [5.27, 8.53, 2.84], [3.94, 6.67, 0.89], [7.8, 9.56, 1.48], [7.7, 3.73, 9.05], [9.29, 9.94, 3.68], [3.93, 10.12, 0.62], [9.8, 0.16, 6.41], [3.3, 4.85, 5.52], [0.51, 4.49, 5.24], [0.38, 5.72, 8.01], [6.01, 5.6, 9.42], [7.29, 1.62, 2.76], [5.67, 0.52, 4.93], [9.67, 2.93, 7.6], [8.3, 4.88, 3.62], [1.99, 3.5, 7.69], [0.64, 3.21, 10.13], [4.08, 2.31, 6.97], [7.19, 1.61, 6.97], [1.51, 1.12, 4.67], [10.02, 2.19, 2.72], [2.32, 0.14, 6.94], [7.81, 4.41, 6.32], [2.22, 3.31, 3.41], [6.74, 4.04, 1.59], [7.16, 9.83, 8.99], [1.04, 6.77, 0.0], [0.96, 8.56, 5.04], [4.86, 4.95, 3.19], [9.02, 2.38, 4.96], [5.64, 8.41, 0.33], [2.27, 8.63, 1.64], [0.24, 4.62, 2.46], [2.35, 6.1, 3.0], [3.46, 2.41, 9.53], [3.19, 7.85, 8.64], [7.32, 6.65, 2.12], [5.72, 1.56, 0.3], [6.34, 6.02, 4.79], [9.45, 0.56, 8.76], [1.86, 0.39, 9.26], [3.19, 5.36, 8.67], [10.06, 7.27, 2.44], [4.66, 0.08, 8.19], [10.17, 10.02, 1.02], [8.62, 7.92, 9.5], [4.44, 1.97, 2.66], [8.51, 1.8, 0.54], [2.18, 1.51, 1.64]]}}, "density": {"method": "The volume that VASP's r²SCAN+rVV10 gave after the learned potential's quench.", "known_error": "It was 4% from the measured density (root mean square) in 45 oxide glasses and dense films.", "g_per_cm3": 3.2}, "thermal_conductivity": {"method": "Calculated by the harmonic theory of Allen and Feldman, in r²SCAN+rVV10 without spin, by our plane-wave PAW DFT code. That relaxed the cell's atoms again at its volume, to 0.003 eV/Å, and found its force constants by perturbation theory, at 500 eV and Γ. They were interpolated to 4×4×4 wavevectors, with the long-ranged forces of the Born charges. A mode's diffusivity sums its couplings to the others by the heat flux, and we gave that sum's delta function a Gaussian's standard deviation of 1.6 meV, which is four spacings of the lower half of the modes. The modes have Bose–Einstein statistics, and the structure is frozen at every temperature. Anharmonicity, the long free paths of sound waves, any electrons' heat and a film's interfaces are left out.", "known_error": "It usually reads low, and it failed its check on films. For about 55 bulk oxide glasses at room temperature, it gave a median 0.8 of the measured value, and 0.65 to 1.1 for eight in ten. About a quarter of those were measured as diffusivities, which we multiplied by our own heat capacities. For 19 oxide and nitride films the median was 0.8 too, but that range was 0.5 to 1.6, and it predicted the changes between one laboratory's films no better than assuming none. In–Zn and In–Ga–Zn oxides read 0.45 to 0.75, and no oxide of Hf or Zr could be checked. Other temperatures are nearly unchecked, and the cold values can be much lower still, as Si₃N₄'s was at 100 K.", "cautions": ["Some of these results are doubtful; see the notes after them."], "at_300_k_w_per_m_k": 1.56, "along_x_y_and_z_at_300_k_w_per_m_k": [1.6, 1.33, 1.74], "by_temperature_w_per_m_k": {"100 K": 0.545, "150 K": 0.9, "200 K": 1.18, "250 K": 1.4, "300 K": 1.56, "400 K": 1.76, "500 K": 1.88, "600 K": 1.95}, "notes_on_the_results": {"cautions": ["In this cell, halving or doubling the Gaussian changes the value at 100 K by 10%."]}}, "dielectric_response": {"method": "Perturbation theory in r²SCAN+rVV10 by our DFT code, on a shifted 2×2×2 mesh, with the ions' part from the harmonic modes at Γ. One soft mode can dominate that part in a cell.", "known_error": "These weren't themselves checked against measurements. In 356 oxide cells both constants were a median 2% above those of a method in VASP, whose static constant erred by about 25% against measured oxides. That one was 1.6 to 1.8 times too high for five of nine films with much La or Zr, and only 0.4 to 0.6 of the four highest measured constants, those of Nb₂O₅, SrTa₂O₆, LaLuO₃ and a bismuth borate.", "electronic_dielectric_constant": 2.81, "static_dielectric_constant": 8.65, "mean_born_charges_e": {"Al": 2.77, "O": -1.85}}, "run_times": ["r²SCAN+rVV10 relaxation, perturbation theory with a field and Allen–Feldman sums in our DFT code (100 atoms): 222 s on 16 vCPUs (AMD EPYC)."]}